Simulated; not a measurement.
{"formula": "LaYbO3", "space_group": "Pnma", "property": "relaxed structure and formation energy", "method": {"name": "r²SCAN", "program": "our DFT code", "known_error": "On oxides and halides in our tests, it missed measured formation enthalpies by 0.07 eV per atom and volumes by 1% on average. Its competing phases and elements may have used any of our builds. Put on one zero, their energies agreed within 0.13 meV per atom in nine of ten, but about one magnetic run in fifty ended in another state."}, "notes": ["A learned potential took the relaxation's first steps, and DFT finished it. No distortion of lower symmetry was looked for, except any that an order of spins or orbitals brings, so the crystal may be unstable against one.", "The values with spin–orbit coupling rest on a further run, with no atom moved and the spins started along c. All the others leave it out. In our tests on six compounds, our DFT code and VASP differed by 0.01 eV per atom on average in the coupling's effect on the formation energy.", "The hull is built from a list of measured and predicted phases of these elements, in the same method. Most of those were relaxed by a learned potential and then loosely by DFT, which in a few left the potential's cell as it was.", "A label such as O1 counts that element's sites, in the structure's order.", "The formation energy is relative to double hcp La, fcc Yb and O₂ molecules.", "Our list of phases has no other structure of this formula, so none was compared.", "r²SCAN binds trivalent Yb too weakly, by about 0.6 eV for each Yb atom beyond its usual error, and divalent YbCl₂ by 0.4, in our tests against measurement. It also puts Yb's filled 4f levels too high, which narrows the gap of a compound of divalent Yb or closes it.", "Beside the open 4f shell of trivalent Ce, Eu or Yb, the gap in r²SCAN usually opens at the 4f levels, and was 4 to 8 times too narrow in our tests on five oxides.", "With spin–orbit coupling a gap in r²SCAN is usually too narrow, so it needn't be nearer the real one than the gap without.", "r²SCAN can choose the wrong magnetic order, or give one to a crystal that really has none."], "caution": "Some of these results are doubtful; see the notes after them.", "structure": {"cell": {"a": 6.016, "b": 8.407, "c": 5.834}, "sites": [["La", "4c", 0.0491, 0.25, 0.4845], ["Yb", "4a", 0, 0, 0], ["O", "4c", 0.4452, 0.25, 0.6224], ["O", "8d", 0.1975, 0.5658, 0.6967]], "relaxed_in": "r²SCAN", "before_relaxation": {"source": "a calculated one from the Materials Project", "space_group": "Pnma", "cell": {"a": 6.099, "b": 8.543, "c": 5.871}, "sites": [["La", "4c", 0.0617, 0.25, 0.4792], ["Yb", "4a", 0, 0, 0], ["O", "4c", 0.4274, 0.25, 0.6407], ["O", "8d", 0.1903, 0.5759, 0.6894]]}}, "values": {"formation_energy_eV_per_atom": -3.577, "energy_above_hull_meV_per_atom": 0, "cohesive_energy_eV_per_atom": 6.47, "band_gap_eV": 0.71, "gap_is_direct": true, "least_direct_gap_eV": 0.71, "density_g_per_cm3": 8.1, "volume_Å3_per_atom": 14.75, "magnetic_order": "ferromagnetic", "kind_of_order_is_decided_in_this_method": false, "net_moment_μB_per_formula_unit": 1.0, "formation_energy_with_spin_orbit_eV_per_atom": -3.602, "band_gap_with_spin_orbit_eV": 0.6, "dimensions_of_bonding": 3, "is_polar": false, "nearest_neighbours_Å": {"Yb–O": 2.2, "La–O": 2.38}, "neighbours": {"La": "8 O at 2.38 to 3.06 Å [1 more O at 3.60 Å]", "Yb": "6 O (2 at 2.20, 2 at 2.22 and 2 at 2.24 Å) [YbO₆ octahedron, angles 87 to 93°]", "O1": "2 Yb at 2.24 Å and 2 La at 2.38 and 2.51 Å", "O2": "2 Yb at 2.20 and 2.22 Å and 3 La (1 at 2.39, 1 at 2.75 and 1 at 3.06 Å)"}, "shortest_distances_of_other_pairs_Å": {"La–Yb": 3.43}, "lowest_mixture_of_other_formulas": [{"formula": "La2O3", "space_group": "P-3m1", "share_of_atoms": 0.5, "formation_energy_eV_per_atom": -3.683, "structure_is_from": "the Materials Project"}, {"formula": "Yb2O3", "space_group": "Ia-3", "share_of_atoms": 0.5, "formation_energy_eV_per_atom": -3.469, "structure_is_from": "the Materials Project"}], "energy_above_that_mixture_meV_per_atom": -1}, "measured": ["The measured magnetic order is antiferromagnetic, in a slightly canted G-type pattern, at 1.5 K, by neutron diffraction, on a powder (Martinelli et al., Journal of Physics: Condensed Matter, 2013).", "The measured Néel temperature is 2.4 K, by magnetisation and neutron diffraction, on a powder (Martinelli et al., Journal of Physics: Condensed Matter, 2013).", "Another published value of the Néel temperature is 2.7 K (quoted by Wikipedia).", "The measured static permittivity is about 26, at room temperature (quoted by Wikipedia).", "A real order can be non-collinear, or repeat over a longer distance than any of the few arrangements that are calculated.", "Measured on LaYbO3 (Pna21): volume 14.65 Å³/atom (diffraction)."], "notes_on_the_results": {"notes": ["Through its 8 O, La shares faces with 2 Yb, edges with 4 La and 4 Yb, and corners with 6 La and 2 Yb. Through its 6 O, Yb shares faces with 2 La, edges with 4 La, and corners with 2 La and 6 Yb (Yb–O–Yb 139 to 143°).", "The relaxed crystal is itself among the listed phases, one from the Materials Project, and the Materials Project or the COD lists a sample in its space group.", "The magnetic order is undecided, since the lowest states are too close to rank with confidence.", "The gap depends on the order: in r²SCAN and on the same k-points, another state, with opposed spins and no net moment, has a gap that is 0.10 eV wider.", "The band gap is direct, at Γ. Both edges of the gap belong to the minority spin. The conduction bands are as low at a point near k = (0, 0, 0.24), to within 0.01 eV. Here k is in the reciprocal axes of the conventional cell."]}, "run_times": {"relaxation_and_ground_state": ["The learned potential PET-MAD, first guess at the structure, which DFT may not use (20 atoms): 21 s on 4 vCPUs (AMD EPYC).", "Our DFT code, r²SCAN single point, 5 runs (20 atoms): from 14 s (72 k-points, light settings) to 28 s (36 k-points, spin-polarised) on 4 vCPUs (AMD EPYC), summing to 2.0 min.", "Our DFT code, r²SCAN single point, 21 runs (spin-polarised): from 12 s (20 atoms, 72 k-points, light settings) to 47 s (40 atoms, 72 k-points) on 16 vCPUs (AMD EPYC), summing to 8.0 min.", "Our DFT code, r²SCAN relaxation (20 atoms, 72 k-points, spin-polarised, 7 steps): 26 s on 16 vCPUs (AMD EPYC).", "Our DFT code, r²SCAN single point with band energies, 3 runs (20 atoms, spin-polarised): from 13 s (36 k-points, bands at 16 k-points) to 49 s (144 k-points, bands at 108 k-points) on 16 vCPUs (AMD EPYC), summing to 89 s.", "Our DFT code, r²SCAN+SOC single point with band energies, 2 runs (20 atoms, 36 k-points): 37 s (bands at 16 k-points) and 41 s (with a search for the band edges over many further k-points) on 16 vCPUs (AMD EPYC).", "Together these used 3.2 vCPU-hours."]}}